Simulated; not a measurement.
{"formula": "In2GeS", "space_group": "I-42d", "property": "Seebeck coefficient against doping and temperature", "of": {"carriers": "electrons"}, "method": {"name": "Boltzmann equation at a constant relaxation time, on r²SCAN's bands with spin–orbit coupling and without rVV10", "program": "The DFT code and BoltzTraP2 26.3.1", "known_error": "In our tests on 18 doped crystals with gaps under 1 eV in r²SCAN, it missed 76 measured coefficients by 24 μV/K in the median, and nine in ten by under 100."}, "notes": ["BoltzTraP2 interpolated the bands from 206 k-points that symmetry leaves distinct, and misses further points near the edges by about 3 meV.", "The undoped values hang on the gap, and the coefficient above all on the assumption that electrons and holes have the same relaxation time. At 300 K they hold only for a perfect crystal, since a real one's defects can outnumber so few carriers.", "Each mass is that of one parabolic band with as many electrons and the same conductivity or Seebeck coefficient. Those are of the electrons alone, and count the undoped crystal's own among them.", "The values without an axis are for grains of all orientations side by side.", "While one sign of carrier conducts, the coefficient depends on how the relaxation time changes with energy, and not on its length. The second set of values has scattering in proportion to the density of states, which in doped crystals missed measurements by more, nearly always falling short, and sometimes had the wrong sign.", "The highest power factor is sought among the dopings of 10¹⁷ to 10²¹ per cm³ that give the coefficient the carriers' own sign, and leave the Fermi level within 0.5 eV of the gap.", "Doping only moves the Fermi level in the static crystal's bands, which is crude at 10²¹ per cm³. Phonon drag and polarons are left out, and whether the crystal can be so doped or so heated isn't calculated."], "caution": "Some of these results are doubtful; see the notes after them.", "structure": {"cell": {"a": 5.979, "c": 12.264}, "sites": [["In", "8d", 0.2425, 0.25, 0.125], ["Ge", "4a", 0, 0, 0], ["S", "4b", 0, 0, 0.5]], "relaxed_in": "r²SCAN+rVV10", "starting_structure": "a calculated one from the Alexandria database"}, "values": {"net_doping_per_cm3": [1e+18, 1e+19, 1e+20, 1e+21], "seebeck_coefficient_microvolt_per_K": {"300 K": [-123, -41, null, null], "600 K": [-197, -81, null, null], "900 K": [-156, -116, null, null]}, "seebeck_coefficient_with_scattering_by_density_of_states_microvolt_per_K": {"300 K": [-70, -7, null, null], "600 K": [-131, -22, null, null], "900 K": [-111, -42, null, null]}, "seebeck_coefficient_by_axis_microvolt_per_K": {"a": {"300 K": [-124, -41, null, null], "600 K": [-198, -82, null, null], "900 K": [-157, -117, null, null]}, "c": {"300 K": [-122, -40, null, null], "600 K": [-195, -80, null, null], "900 K": [-152, -115, null, null]}}, "conductivity_over_relaxation_time_1e18_per_ohm_m_s": {"300 K": [0.5, 3.2, null, null], "600 K": [0.47, 3.1, null, null], "900 K": [1.0, 2.9, null, null]}, "conductivity_over_relaxation_time_by_axis_1e18_per_ohm_m_s": {"a": {"300 K": [0.48, 3.1, null, null], "600 K": [0.45, 3.0, null, null], "900 K": [1.0, 2.8, null, null]}, "c": {"300 K": [0.54, 3.4, null, null], "600 K": [0.5, 3.2, null, null], "900 K": [1.1, 3.1, null, null]}}, "undoped_seebeck_coefficient_microvolt_per_K": {"300 K": -530, "600 K": -232, "900 K": -152}, "undoped_seebeck_coefficient_with_scattering_by_density_of_states_microvolt_per_K": {"300 K": -550, "600 K": -217, "900 K": -124}, "undoped_seebeck_coefficient_by_axis_microvolt_per_K": {"a": {"300 K": -528, "600 K": -233, "900 K": -154}, "c": {"300 K": -533, "600 K": -230, "900 K": -148}}, "undoped_conductivity_over_relaxation_time_1e18_per_ohm_m_s": {"300 K": 0.0013, "600 K": 0.17, "900 K": 0.9}, "undoped_conductivity_over_relaxation_time_by_axis_1e18_per_ohm_m_s": {"a": {"300 K": 0.0013, "600 K": 0.16, "900 K": 0.87}, "c": {"300 K": 0.0014, "600 K": 0.18, "900 K": 0.96}}, "undoped_carriers_of_each_sign_per_cm3": {"300 K": 2200000000000000.0, "600 K": 3.5e+17, "900 K": 2.4e+18}, "fermi_level_above_the_conduction_band_bottom_eV": {"300 K": [0.07, 0.27, null, null], "600 K": [0.04, 0.25, null, null], "900 K": [0.07, 0.23, null, null]}, "conductivity_mass_in_electron_masses": {"300 K": [0.056, 0.088, null, null], "600 K": [0.066, 0.092, null, null], "900 K": [0.082, 0.099, null, null]}, "seebeck_mass_in_electron_masses": {"300 K": [0.047, 0.063, null, null], "600 K": [0.052, 0.066, null, null], "900 K": [0.06, 0.069, null, null]}, "highest_power_factor_over_relaxation_time_1e10_W_per_m_K2_s": {"300 K": 0.76, "600 K": 2.1, "900 K": 4.0}, "doping_at_that_power_factor_per_cm3": {"300 K": 8e+17, "600 K": 4e+18, "900 K": 1e+19}, "seebeck_coefficient_at_that_power_factor_microvolt_per_K": {"300 K": -137, "600 K": -124, "900 K": -103}, "gap_of_these_bands_eV": 0.39}, "ground_state": {"method": "r²SCAN+rVV10", "program": "dft", "energy_above_hull_meV_per_atom": 33, "magnetic_order": "none"}, "notes_on_the_results": {"notes": ["The undoped crystal's own electrons and holes change the coefficient by 10 μV/K or more up to 10¹⁸ per cm³ at 600 K and up to 10¹⁸ at 900 K, and the second set's often at heavier doping and lower temperature too. Those values hang on the gap, and on giving electrons and holes the same relaxation time. r²SCAN usually makes a gap too narrow. HSE06 gives these bands a gap of 0.70 eV.", "The bands have a gap of 0.39 eV, against a gap of 0.41 eV without spin–orbit coupling.", "Within 0.3 eV of their bottom, the conduction bands have minima at Γ (one valley).", "A null Seebeck coefficient at one doping is where the Fermi level would lie over 0.5 eV beyond the gap, which wasn't calculated.", "The remaining notes are on the crystal's structure and ground state.", "In r²SCAN+rVV10, a gap as narrow as this crystal's is often half the real one, or less."]}, "run_times": {"this_property": ["r²SCAN single point, 2 runs (8 atoms): 6 s (75 k-points) and 6 s (200 k-points) on 4 vCPUs (Intel Xeon 6975P-C).", "r²SCAN single point with band energies, 2 runs (8 atoms, 147 k-points): 13 s (bands at 10 k-points) and 17 s (bands at 70 k-points) on 4 vCPUs (Intel Xeon).", "r²SCAN+SOC single point with band energies, 2 runs (8 atoms, 75 k-points): 23 s (bands at 16 k-points) and 55 s (bands at 27 k-points) on 4 vCPUs (Intel Xeon).", "r²SCAN+SOC single point with band energies, 2 runs (8 atoms, 75 k-points): 20 s (bands at 83 k-points) and 52 s (bands at 108 k-points) on 16 vCPUs (AMD EPYC).", "BoltzTraP2, band interpolation and Boltzmann transport (8 atoms, 10 bands, 206 irreducible k-points): 13 s on 4 vCPUs (AMD EPYC).", "BoltzTraP2, band interpolation and search for valleys (8 atoms, 10 bands, 206 irreducible k-points): 9 s on 4 vCPUs (AMD EPYC).", "Together these used 29 vCPU-minutes."]}}